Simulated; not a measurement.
{"formula": "La2Pd2Si", "space_group": "C2/c", "property": "relaxed structure and formation energy", "method": {"name": "r²SCAN", "program": "dft", "known_error": "On alloys and other crystals with few anions or none in our tests, it missed measured formation enthalpies by 0.05 eV per atom and volumes by 1.5% on average. Its competing phases and elements may have used any of our builds. Put on one zero, their energies agreed within 0.13 meV per atom in nine of ten, but about one magnetic run in fifty ended in another state."}, "notes": ["A learned potential took the relaxation's first steps, and DFT finished it. No distortion of lower symmetry was looked for, except any that an order of spins or orbitals brings, so the crystal may be unstable against one.", "The hull is built from a list of measured and predicted phases of these elements, in the same method. Most of those were relaxed by a learned potential and then loosely by DFT, which in a few left the potential's cell as it was.", "In our tests the cohesive energies of 22 transition metals missed by 0.4 eV per atom on average, and a compound carries its elements' errors in proportion.", "The states at the Fermi level are averaged over about 0.1 eV.", "The formation energy is relative to double hcp La, fcc Pd (ferromagnetic in r²SCAN, unlike the real metal; the moments lower that metal by about 10 meV per Pd atom) and diamond Si.", "Our list of phases has no other structure of this formula, so none was compared."], "structure": {"cell": {"a": 9.874, "b": 5.65, "c": 8.277, "beta": 105.81}, "sites": [["La", "8f", 0.1502, 0.1412, 0.1523], ["Pd", "8f", 0.1266, 0.3765, 0.4954], ["Si", "4e", 0, 0.6681, 0.25]], "relaxed_in": "r²SCAN", "before_relaxation": {"source": "a calculated one from the Alexandria database", "space_group": "C2/c", "cell": {"a": 9.927, "b": 5.69, "c": 8.222, "beta": 105.35}, "sites": [["La", "8f", 0.1496, 0.138, 0.1522], ["Pd", "8f", 0.1269, 0.3776, 0.4952], ["Si", "4e", 0, 0.6676, 0.25]]}}, "values": {"formation_energy_eV_per_atom": -0.868, "energy_above_hull_meV_per_atom": 66, "cohesive_energy_eV_per_atom": 5.01, "band_gap_eV": 0.0, "states_at_fermi_level_per_eV_per_atom": 0.31, "unenhanced_sommerfeld_coefficient_mJ_per_K2_per_mol_of_atoms": 0.73, "density_g_per_cm3": 7.76, "volume_Å3_per_atom": 22.21, "magnetic_order": "none", "dimensions_of_bonding": 3, "is_polar": false, "nearest_neighbours_Å": {"Pd–Si": 2.65, "La–Pd": 2.98}, "neighbours": {"La": "6 Pd at 2.98 to 3.20 Å, 4 Si at 3.26 to 3.52 Å and 5 La at 3.57 to 3.80 Å", "Pd": "2 Si at 2.65 and 2.74 Å, 2 Pd at 2.81 and 2.88 Å and 6 La at 2.98 to 3.20 Å", "Si": "4 Pd (2 at 2.65 and 2 at 2.74 Å) and 8 La at 3.26 to 3.52 Å [distorted icosahedron]"}, "lowest_mixture_of_other_formulas": [{"formula": "LaPdSi", "space_group": "P2_1/c", "share_of_atoms": 0.6, "formation_energy_eV_per_atom": -0.994, "structure_is_from": "the Materials Project"}, {"formula": "LaPd", "space_group": "Cmcm", "share_of_atoms": 0.4, "formation_energy_eV_per_atom": -0.844, "structure_is_from": "the Materials Project"}], "energy_above_that_mixture_meV_per_atom": 66}, "notes_on_the_results": {"notes": ["No lower state came from starting with parallel spins."]}, "run_times": {"relaxation_and_ground_state": ["The learned potential PET-MAD, first guess at the structure, which DFT may not use (10 atoms): 10 s on 4 vCPUs (Intel Xeon).", "r²SCAN single point, 2 runs (10 atoms): 22 s (192 k-points, light settings) and 32 s (48 k-points, spin-polarised) on 4 vCPUs (Intel Xeon).", "r²SCAN single point, 3 runs (10 atoms): from 7 s (192 k-points, spin-polarised, light settings) to 11 s (405 k-points) on 16 vCPUs (AMD EPYC), summing to 27 s.", "r²SCAN relaxation (10 atoms, 192 k-points, 6 steps): 13 s on 16 vCPUs (AMD EPYC).", "r²SCAN single point with band energies (10 atoms, 200 k-points, bands at 297 k-points): 18 s on 16 vCPUs (AMD EPYC).", "Together these used 20 vCPU-minutes."]}}